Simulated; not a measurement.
{"formula": "CaAgAlF6", "space_group": "P-31c", "property": "electric field gradients and quadrupole couplings", "method": {"name": "r²SCAN", "program": "dft", "known_error": "In our tests on 74 crystals, 83 quadrupole couplings of various elements lay typically 10% from the measured ones, and within 25% four times in five, though small ones can be far off."}, "notes": ["The gradients are for atoms at rest. Vzz is the tensor's principal value of largest size. A coupling is the size of eQVzz/h, for the isotope's tabulated quadrupole moment Q (Stone, IAEA, INDC(NDS)-0833, 2021).", "The remaining notes are on the crystal's structure and ground state.", "r²SCAN puts Cu's and Ag's filled d levels too high, so such a compound's gap is typically 1 to 2 eV too narrow, and can close."], "values": {"sites": {"Ag": {"Vzz_1e21_V_per_m2": 2.35, "asymmetry": 0.0}, "Ca": {"Vzz_1e21_V_per_m2": 3.66, "asymmetry": 0.0, "isotope": "43Ca", "quadrupole_coupling_size_MHz": 3.61, "highest_NQR_line_MHz": 0.774}, "Al": {"Vzz_1e21_V_per_m2": 0.34, "asymmetry": 0.0, "Vzz_axis": "along c", "isotope": "27Al", "quadrupole_coupling_size_MHz": 1.22, "highest_NQR_line_MHz": 0.366}, "F": {"Vzz_1e21_V_per_m2": 6.2, "asymmetry": 0.54}}}, "structure": {"cell": {"a": 5.589, "c": 9.226}, "sites": [["Ag", "2b", 0, 0, 0], ["Ca", "2c", "1/3", "2/3", 0.25], ["Al", "2d", "2/3", "1/3", 0.25], ["F", "12i", 0.0593, 0.4028, 0.6401]], "relaxed_in": "r²SCAN", "starting_structure": "a calculated one from the Alexandria database"}, "ground_state": {"method": "r²SCAN", "program": "dft", "energy_above_hull_meV_per_atom": 61, "magnetic_order": "none"}, "notes_on_the_results": {"notes": ["By Löwdin's projections, Al's p orbital along the axis of Vzz holds 0.36 electrons, and the two across it 0.38 each on average. These counts move charge from anions to cations, so they compare only between sites with like neighbours, and to about 0.03 electron. In our tests an imbalance of under 0.2 electron followed the gradient poorly."]}, "run_times": {"this_property": ["r²SCAN single point with electric field gradients (18 atoms, 196 k-points): 15 s on 4 vCPUs (AMD EPYC).", "r²SCAN single point (18 atoms, 196 k-points): 20 s on 4 vCPUs (AMD EPYC).", "Together these used 2.3 vCPU-minutes."]}}